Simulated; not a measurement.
{"formula": "Pb", "space_group": "Fm-3m", "property": "relaxed structure and ground state", "method": {"name": "r²SCAN0", "program": "dft", "in_general": "The crystal is relaxed with density functional theory in a plane-wave PAW code, using r²SCAN0, a hybrid of r²SCAN with a quarter of exact exchange, with spin. DFT starts from a learned potential's guess (PET-MAD or PET-OMat) where that lies near the starting structure, and from the starting structure too where the guess goes far. A few collinear magnetic orders are tried wherever a moment survives, and the relaxation keeps the starting symmetry unless such an order lowers it. All this is at 0 K, for perfectly ordered crystals, without zero-point energy, spin–orbit coupling, a Hubbard U or long-range dispersion forces. Here r²SCAN relaxes each crystal first and searches its magnetic orders. r²SCAN0 then relaxes it again on a coarser k-mesh, and its energy is corrected to the usual mesh by the change that r²SCAN shows between the two. In HSE06, where we tested it, that leaves an error of about 2 meV per atom in an insulator, and up to 20 in a metal. Where both functionals give a crystal no moments and a gap of over 0.15 eV, and r²SCAN shows that the coarser mesh displaces its structure, that is corrected in the same way."}, "notes": ["r²SCAN0 began from r²SCAN's result, and ran on a coarser k-mesh. Its energy is corrected to the usual mesh by the change that r²SCAN shows between the two, which in a metal leaves it uncertain by 5 to 20 meV per atom."], "structure": {"cell": {"a": 4.963}, "sites": [["Pb", "4a", 0, 0, 0]], "relaxed_in": "r²SCAN0", "starting_structure": "a measured one from the Crystallography Open Database", "before_relaxation": {"space_group": "Fm-3m", "cell": {"a": 4.95}, "sites": [["Pb", "4a", 0, 0, 0]]}}, "values": {"volume_Å3_per_atom": 30.56, "density_g_per_cm3": 11.26, "formation_energy_eV_per_atom": 0.0, "band_gap_eV": 0.0, "magnetic_order": "none"}, "measured": ["Measured at an unlisted temperature: a = 4.950 Å (Bouad et al., Journal of Solid State Chemistry 173, 189, 2003; COD 1531228). The relaxed volume is 0.8% larger."], "notes_on_the_results": {"notes": ["Relaxed Pb: space group Fm-3m, 1 atom in the primitive cell, 30.56 Å³ per atom, 11.26 g/cm³", "Neighbours: Pb has 12 Pb at 3.51 Å [cuboctahedron].", "Formation energy: 0.000 eV per atom, from fcc Pb (space group Fm-3m).", "Magnetism: no moments.", "r²SCAN had relaxed the crystal to 31.18 Å³ per atom.", "Band gap (r²SCAN0): none, so it is a metal."]}, "run_times": {"this_calculation": ["r²SCAN single point, 3 runs (1 atom): from 2 s (11×11×11 k-mesh) to 7 s (7×7×7 k-mesh, spin-polarised) on 4 vCPUs, summing to 12 s.", "r²SCAN relaxation, 2 runs (1 atom, 4 steps): 7 s (14×14×14 k-mesh) and 14 s (19×19×19 k-mesh) on 4 vCPUs (Intel Xeon).", "r²SCAN0 relaxation (1 atom, 11×11×11 k-mesh, 4 steps): 63 s on 16 vCPUs (Intel Xeon).", "Together these used 19 vCPU-minutes."]}}